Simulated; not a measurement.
{"step": "CH3O* → HCHO* + H*", "face": "θ-CuAl₂(001)", "about": "Part of a network of reactions for the thermal atomic layer deposition of CuAl2 on itself. The slab was cut from the crystal at rev-vdW-DF2's lattice (a = 6.044, c = 4.870 Å), and is 7.1 Å thick, with its lowest 55% of atoms held and Al outermost. In rev-vdW-DF2 it had the lowest surface energy of 29 endings of 9 low-index faces that aren't polar, each in its smallest cell, at chemical potentials midway between those of the film's equilibria with its two neighbouring solids. In rev-vdW-DF2's tests of this slab with Cl, CO and an adatom, a finer k-mesh than the energies' moved an energy of adsorption by up to 0.07 eV (5.8%), a wider cell (where the site was the same) by 0.02 eV (1.8%), and more held layers by 0.10 eV (8.0%), where the percentages are of those energies' mean size. The film is taken to be this form of the crystal, though it may grow in another, or be amorphous.", "method": "Plane-wave PAW DFT in our DFT code. rev-vdW-DF2 made the structures and vibrations, from starts that learned potentials proposed, and r²SCAN+rVV10, optB88-vdW and RPBE are single points on those structures. optB88-vdW is close kin to rev-vdW-DF2, so their agreement shows little, and RPBE has no dispersion, so it binds large fragments too weakly. A star marks what is adsorbed. Each fragment is alone in its cell on a clean face, where a film that grows is crowded and rough. Energies are electronic, with no zero-point energy unless they say so. The slab is Al64Cu24, with its lowest 48 atoms held, in a cell of 1.46 nm² by 25 Å, with a dipole correction. Its k-mesh is 3×3 for structures and 3×3 for energies, which are extrapolated from a Gaussian smearing of 0.2 eV. Each energy had a search for lower electronic states. rev-vdW-DF2's also tested for a magnet, and the other methods have spin only where it found one. Wavenumbers are with the slab held still, so by the reduced mass the stretch of a bond to one of its atoms is too low, by up to about half where that atom is much the lighter. Reactants and products are each at their lowest found, and apart, from runs that aren't among those timed here. Atoms count as bonded within 1.22 times the sum of their covalent radii plus 0.1 Å, and hollows of different stacking aren't told apart.", "search": "The learned potential PET-MAD began 18 scans and 40 guesses with the bonds half made, and refined the lowest, which it also tried at 24 other places. Another learned potential climbed from 32 copies of the lowest tops. DFT tried 2 of the lowest paths, and a lower one may exist. Moves between sites and conformers are taken to be faster than the step. One calculator jumped between all these structures, which is the likely cause of any warning on its trajectory's energy.", "known_errors": ["Against 15 barriers of small molecules on Ru, Rh, Ir and NiAl, derived from measurements (three are those of functionals that match molecular beams, one of them RPBE), the mean absolute error was 0.41 eV (46% of the mean size) in rev-vdW-DF2, 0.50 (55%) in r²SCAN+rVV10, 0.35 (39%) in optB88-vdW and 0.16 (18%) in RPBE. On average rev-vdW-DF2 put the 7 from the gas 0.56 eV (77%) too low, the 5 splittings on the surface 0.29 eV (31%) too low and the 3 recombinations 0.28 eV (22%) too high. In rev-vdW-DF2, 29 differences between them of over 0.2 eV (0.87 on average) were 58% off, and 86% had the right sign. So rev-vdW-DF2 missed our pass mark (0.2 eV and 25%, with differences under 50% off and 85% right in sign). RPBE met it. Trends between faces are barely tested. No measured case had a halogen, a precursor or a large ligand, or was on Mo or a silicide.", "A random 162 steps were searched again on PET-MAD alone, about three times as hard and from another seed. In rev-vdW-DF2 its top was over 0.1 eV lower (about 14% of a typical barrier) in 24, and that much higher in 11. Only 10 of the lower ones were converged saddles that lead to the products, and those were at most 0.5 eV lower.", "As a test of the program alone, VASP made r²SCAN+rVV10 single points on the same structures for 1099 steps of smaller fragments without spin. Its barriers differed from our DFT code's by a mean 0.004 eV (0.6% of their mean size), and by at most 0.03."], "outcome": "The top is a saddle that was converged on DFT's forces, with a negative curvature along its mode. DFT relaxations from its two sides gave the structures before and after it. Those could stop at 0.05 eV/Å, so either may be a shelf and no true minimum.", "top_above_the_reactants_eV": {"rev-vdW-DF2": 1.56, "r²SCAN+rVV10": 1.59, "optB88-vdW": 1.63, "RPBE": 1.7, "range": "0.14 eV, 9% of their mean size (0.07 eV without RPBE)"}, "reaction_energy_eV": {"rev-vdW-DF2": 0.16, "r²SCAN+rVV10": 0.27, "optB88-vdW": 0.07, "RPBE": 0.23, "range": "0.20 eV, 110% of their mean size (0.20 eV without RPBE)", "signs": "agree"}, "rates": {"about": "By transition-state theory, at kT/h over the highest in free energy of the top and the two sides, with no tunnelling, diffusion or count of equivalent paths. Where two fragments meet, a constant is per site, and is to be multiplied by both coverages. The adsorbate's atoms vibrate harmonically on a rigid slab, with imaginary modes and those under 50 cm⁻¹ raised to that, which understates the entropy of what is loosely bound.", "°C": [200, 300, 400], "forward": {"rev-vdW-DF2_zero_point_change_to_the_top_eV": -0.17, "rev-vdW-DF2_prefactor_over_the_top_at_300_°C_per_s": "2.8e+11", "log10_rate_constant_per_s": {"rev-vdW-DF2": [-3.4, -0.8, 1.0], "r²SCAN+rVV10": [-3.7, -1.0, 0.8], "optB88-vdW": [-4.2, -1.4, 0.5], "RPBE": [-4.8, -2.0, 0.0], "range": [1.4, 1.2, 1.0], "range_without_RPBE": [0.8, 0.6, 0.5]}}, "backward": {"rev-vdW-DF2_zero_point_change_to_the_top_eV": -0.02, "rev-vdW-DF2_prefactor_over_the_top_at_300_°C_per_s": "6.4e+12", "log10_rate_constant_per_s": {"rev-vdW-DF2": [-1.9, 0.7, 2.5], "r²SCAN+rVV10": [-1.0, 1.4, 3.1], "optB88-vdW": [-3.6, -0.7, 1.3], "RPBE": [-2.6, 0.1, 2.0], "range": [2.6, 2.1, 1.8], "range_without_RPBE": [2.6, 2.1, 1.8]}}}, "in_rev-vdW-DF2": {"apart": {"CH3O*": "O to 2 Al", "HCHO*": "C to 1 Al; O to 2 Al", "H*": "H to 1 Al"}, "along_the_path": {"before": {"eV_against_the_top_on_the_structures_mesh": -1.57, "parting_C1–H3_Å": 1.1, "bonded": "O to 2 Al"}, "top": {"eV_against_the_top_on_the_structures_mesh": 0.0, "parting_C1–H3_Å": 1.53, "bonded": "C to 1 Al; H to 1 Al; O to 2 Al"}, "after": {"eV_against_the_top_on_the_structures_mesh": -0.94, "parting_C1–H3_Å": 2.75, "bonded": "C to 1 Al; H to 1 Al and 1 Cu; O to 2 Al"}}, "at_the_top": {"bonds_to_the_slab_Å": {"C1–Al(s)": [2.3], "H3–Al(s)": [1.79], "O5–Al(s)": [1.91, 1.91]}, "own_bonds_Å": {"C1–H2": 1.1, "C1–H4": 1.1, "C1–O5": 1.45}, "bader_charge_e": -1.53, "bader_charges_e": {"C1": 0.05, "H2": 0.04, "H3": -0.21, "H4": 0.04, "O5": -1.45}, "work_function_eV": {"clean": 4.06, "with_it": 3.86}, "largest_move_of_a_slab_atom_Å": 0.23, "wavenumbers_cm-1": "1177i 205 228 342 365 391 690 850 916 1100 1141 1318 1436 2913 2990", "structure_Å": "C1 0.00 0.00 1.77; H2 -0.57 0.54 2.54; H3 -0.34 1.05 0.71; H4 0.88 -0.48 2.23; O5 -0.84 -1.02 1.15; Al(s) 1.32 0.86 0.09; Al(s) 0.06 -2.19 -0.06; Al(s) -2.06 -0.22 -0.07"}}, "run_times": ["a search for a fragment's poses with the learned potential PET-MAD (93 atoms): 119 s on 16 vCPUs (AMD EPYC).", "a search for a step's saddles with the learned potential PET-MAD (93 atoms): 993 s on 16 vCPUs (AMD EPYC).", "rev-vdW-DF2 search for a saddle and its ends in our DFT code, with the learned potential PET-MAD choosing the steps (93 atoms): 898 s on 16 vCPUs (AMD EPYC).", "rev-vdW-DF2 relaxation of a slab in our DFT code (88 atoms): 45 s on 16 vCPUs (AMD EPYC).", "rev-vdW-DF2 single point on a slab in our DFT code, with a search for lower electronic states, 3 runs (88 to 93 atoms): 29 to 266 s each on 16 vCPUs (AMD EPYC).", "r²SCAN+rVV10 single point on a slab in our DFT code, with a search for lower electronic states, 2 runs (88 to 93 atoms): 112 to 159 s each on 16 vCPUs (AMD EPYC).", "optB88-vdW single point on a slab in our DFT code, with a search for lower electronic states, 2 runs (88 to 93 atoms): 32 to 70 s each on 16 vCPUs (AMD EPYC).", "RPBE single point on a slab in our DFT code, with a search for lower electronic states, 2 runs (88 to 93 atoms): 34 to 46 s each on 16 vCPUs (AMD EPYC).", "searches for saddles and their ends with a learned potential, and not DFT (93 atoms): 41 s on one shared H100.", "rev-vdW-DF2 force constants of an adsorbate by finite differences in our DFT code (93 atoms): 1,022 s on 16 vCPUs (AMD EPYC)."]}